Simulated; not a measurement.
{"formula": "VCrCoIr", "space_group": "Pmmm", "property": "orbital make-up of the electronic states", "method": {"name": "r²SCAN, with Löwdin's projections of the states", "program": "our DFT code", "known_error": "In our tests on 61 crystals, our DFT code and VASP agreed within 0.05 eV on a centre and 1 point on a share nine times in ten, but another choice of orbitals often changes a share by 10 to 60% of itself, and typically moves a centre by 0.1 eV, or by 0.3 for an early metal's d and 0.7 for a metal's p."}, "notes": ["Our DFT code projects the states on free atoms' orbitals, made orthogonal by Löwdin's method, and our own script averages over energy, so counts and shares are approximate.", "A shell's centre is the mean energy of the middle 80% of its filled states, over all its element's atoms, and its marks are the means around their 10% and 90% points. Its count includes its share of the bonds, so a formally empty shell has one too.", "Energies are from the Fermi level, and states are counted down to −12 eV, or −17 for V 3d and Cr 3d. A shell may have gaps between its marks, so its centre is a mean and needn't be a level. Weight in a distant band can pull a mark far out, and the centre too.", "Densities of states are of both spins, and are converged to about 5%, except beside narrow peaks and in dips. Those at the Fermi level are averaged over about 0.1 eV, so beside a steep edge they take in its tail.", "The rest of the states lies in shells that aren't named, such as most elements' outer s, or in no orbital, as between the atoms. Most metals' empty p shells aren't projected on, so their neighbours' counts and shares take in part of that weight.", "These states are calculated without spin–orbit coupling, which would split Ir 5d.", "The remaining notes are on the crystal's structure and ground state.", "r²SCAN puts the magnetic metals Cr, Fe and Co too low in energy beside many of their compounds, so one that has been made can seem unstable, most of all where that element is among its competing phases.", "r²SCAN can give a metal moments that are too large, or that the real one lacks, and can choose the wrong order."], "structure": {"cell": {"a": 3.419, "b": 3.979, "c": 3.79}, "sites": [["V", "1a", 0, 0, 0], ["Cr", "1g", 0, 0.5, 0.5], ["Co", "1f", 0.5, 0.5, 0], ["Ir", "1d", 0.5, 0, 0.5]], "relaxed_in": "r²SCAN", "starting_structure": "a calculated one from the Alexandria database"}, "values": {"filled_shells": {"V 3d": {"electrons_per_atom": 3.9, "centre_eV": -2.59, "lower_mark_eV": -5.1, "upper_mark_eV": -0.5}, "Cr 3d": {"electrons_per_atom": 5.1, "centre_eV": -2.24, "lower_mark_eV": -5.0, "upper_mark_eV": -0.6}, "Co 3d": {"electrons_per_atom": 7.7, "centre_eV": -2.54, "lower_mark_eV": -4.6, "upper_mark_eV": -1.1}, "Ir 5d": {"electrons_per_atom": 7.9, "centre_eV": -3.89, "lower_mark_eV": -5.5, "upper_mark_eV": -1.5}}, "states_at_the_fermi_level_per_eV_per_atom": 0.68, "mean_states_per_eV_per_atom_in_ranges_from_the_fermi_level": {"−1.5 to 0 eV": 0.99, "−0.3 to 0 eV": 0.63, "0 to 0.3 eV": 0.98, "0 to 1.5 eV": 1.3}, "shares_at_the_fermi_level_percent": {"V 3d": 39, "Cr 3d": 23, "Co 3d": 15, "Ir 5d": 14, "the rest": 8}, "states_at_the_fermi_level_per_eV_per_atom_of_its_element": {"V 3d": 1.06, "Cr 3d": 0.64, "Co 3d": 0.41, "Ir 5d": 0.39}}, "ground_state": {"method": "r²SCAN", "program": "our DFT code", "energy_above_hull_meV_per_atom": 128, "magnetic_order": "antiferromagnetic"}, "notes_on_the_results": {"notes": ["Within 1.5 eV of the Fermi level the density of states, per eV and atom and averaged over about 0.1 eV, is highest (1.75) at the upper end of that range. Within 1.5 eV of the Fermi level it is lowest (0.56) at −0.35 eV."]}, "run_times": {"this_property": ["Our DFT code, r²SCAN single point with density of states (8 atoms, 450 k-points, 2,907-point k-mesh for the density of states, spin-polarised): 57 s on 16 vCPUs (Intel Xeon)."]}}